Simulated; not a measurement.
{"formula": "MgV2O6", "space_group": "C2/m", "property": "relaxed structure and formation energy", "method": {"name": "r²SCAN+rVV10", "program": "dft", "known_error": "On layered crystals in our tests, it missed measured formation enthalpies by 0.08 eV per atom and volumes by 1.9% on average. Its competing phases and elements may have used any of our builds. Put on one zero, their energies agreed within 0.13 meV per atom in nine of ten, but about one magnetic run in fifty ended in another state."}, "notes": ["A learned potential took the relaxation's first steps, and DFT finished it. No distortion of lower symmetry was looked for, except any that an order of spins or orbitals brings, so the crystal may be unstable against one.", "The hull is built from a list of measured and predicted phases of these elements, in the same method. Most of those were relaxed by a learned potential and then loosely by DFT, which in a few left the potential's cell as it was.", "In our tests the cohesive energies of 22 transition metals missed by 0.4 eV per atom on average, and a compound carries its elements' errors in proportion.", "A label such as O1 counts that element's sites, in the structure's order.", "A crystal with this formula and space group has been made, but this one began from another, predicted structure, and needn't have the same arrangement of atoms.", "The formation energy is relative to hcp Mg, bcc V and O₂ molecules.", "In our tests on thirteen oxides of pentavalent V, the gap in r²SCAN was from 13% narrower than the measured one to 30% wider, and more often wider."], "caution": "Some of these results are doubtful; see the notes after them.", "structure": {"cell": {"a": 10.234, "b": 3.146, "c": 6.967, "beta": 98.91}, "sites": [["Mg", "2a", 0, 0, 0], ["V", "4i", 0.3224, 0, 0.3064], ["O", "4i", 0.1845, 0, 0.1567], ["O", "4i", 0.1591, 0, 0.567], ["O", "4i", 0.444, 0, 0.1694]], "relaxed_in": "r²SCAN+rVV10", "before_relaxation": {"source": "a calculated one from the Alexandria database", "space_group": "C2/m", "cell": {"a": 10.261, "b": 3.178, "c": 8.078, "beta": 95}, "sites": [["Mg", "2a", 0, 0, 0], ["V", "4i", 0.3069, 0, 0.2762], ["O", "4i", 0.1575, 0, 0.1799], ["O", "4i", 0.1685, 0, 0.6142], ["O", "4i", 0.4152, 0, 0.1261]]}}, "values": {"formation_energy_eV_per_atom": -2.683, "energy_above_hull_meV_per_atom": 24, "cohesive_energy_eV_per_atom": 5.88, "band_gap_eV": 2.99, "gap_is_direct": false, "least_direct_gap_eV": 3.26, "density_g_per_cm3": 3.33, "volume_Å3_per_atom": 12.31, "magnetic_order": "none", "dimensions_of_bonding": 3, "is_polar": false, "nearest_neighbours_Å": {"V–O": 1.62, "Mg–O": 2.03}, "neighbours": {"Mg": "6 O (2 at 2.03 and 4 at 2.10 Å) [MgO₆ octahedron, angles 83 to 97°]", "V": "4 O (1 at 1.62, 1 at 1.68 and 2 at 1.80 Å) [VO₄ tetrahedron, uneven bonds, angles 104 to 122°]", "O1": "1 V at 1.62 Å and 1 Mg at 2.03 Å", "O2": "2 V at 1.80 Å (122° apart)", "O3": "1 V at 1.68 Å and 2 Mg at 2.10 Å"}, "shortest_distances_of_other_pairs_Å": {"Mg–Mg": 3.15, "V–V": 3.15, "Mg–V": 3.4}, "lowest_mixture_of_other_formulas": [{"formula": "Mg2V2O7", "space_group": "P2_1/c", "share_of_atoms": 0.611, "formation_energy_eV_per_atom": -2.816, "structure_is_from": "the Materials Project"}, {"formula": "V2O5", "space_group": "P4/n", "share_of_atoms": 0.389, "formation_energy_eV_per_atom": -2.507, "structure_is_from": "our own calculations"}], "energy_above_that_mixture_meV_per_atom": 13}, "measured": ["Measured: formation enthalpy -2202 kJ/mol (298 K).", "Measured: formation enthalpy -2200 kJ/mol, or -2.534 eV/atom (298 K, Kubaschewski's thermochemical tables).", "Measured: volume 11.28 Å³/atom (diffraction)."], "notes_on_the_results": {"notes": ["Through its 6 O, Mg shares edges with 2 Mg, and corners with 6 V. Through its 4 O, V shares corners with 3 Mg and 2 V (V–O–V 122°).", "The strongest bonds, judged by their lengths, form layers, but the longer bonds between those add up to enough for the network to count as three-dimensional. They wouldn't if all were about 0.1 Å longer, so calling it three-dimensional says little about how firmly the layers hold.", "The crystal lies 24 meV per atom above another structure of this formula, one from the Materials Project in space group Pbcn. That structure has a formation energy of −2.707 eV per atom and 10.0 Å³ per atom, and is listed with 36 atoms in its primitive cell. On its own mesh of k-points, that structure's gap is 2.5 eV in r²SCAN+rVV10. The Materials Project or the COD lists a sample in that space group.", "The V₂O₅ in the mixture lies 13 meV per atom below a measured form, which is in space group Pmmn (COD 2020756).", "No moments survive from a start with parallel spins.", "The band gap is indirect, from Γ to a point near k = (0.29, 0.47, −0.41). The least direct gap lies at a point near k = (0.18, 0.47, −0.49). Here k is in the reciprocal axes of the conventional cell."]}, "run_times": {"relaxation_and_ground_state": ["The learned potential PET-OMat, first guess at the structure, which DFT may not use (9 atoms): 10 s on 4 vCPUs (Intel Xeon).", "r²SCAN+rVV10 single point (9 atoms, 80 k-points, spin-polarised): 9 s on 4 vCPUs (AMD EPYC).", "r²SCAN+rVV10 relaxation, 3 runs (9 atoms): from 4 s (96 k-points, 2 steps) to 11 s (80 k-points, 12 steps) on 16 vCPUs (AMD EPYC), summing to 25 s.", "r²SCAN+rVV10 single point with band energies (9 atoms, 96 k-points, bands at 157 k-points): 7 s on 16 vCPUs (AMD EPYC).", "r²SCAN+rVV10 single point with band energies, 2 runs (9 atoms, 96 k-points): 9 s (bands at 65 k-points) and 9 s (bands at 15 k-points) on 4 vCPUs (AMD EPYC).", "Together these used 11 vCPU-minutes."]}}